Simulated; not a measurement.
{"formula": "TlHgICl2", "space_group": "P2_1/m", "property": "Bader charges", "method": {"name": "r²SCAN+rVV10, with Bader's analysis of the density", "program": "our DFT code", "known_error": "In our tests on over 100 crystals, our DFT code's and VASP's mean charges of an element differed by 0.01 e in the median, and by about 0.3 e at most, in perchlorates, where our DFT code's match a calculation with all the electrons."}, "notes": ["A Bader charge is not an oxidation state: in a salt it's usually smaller, and in an alloy it also counts how the atoms share the space.", "Our own script averages the atoms' charges, and gives any maximum of the density on a bond between two like atoms of a non-metal or metalloid to those atoms.", "The values leave out spin–orbit coupling.", "The remaining notes are on the crystal's structure and ground state.", "Without spin–orbit coupling, the gap in r²SCAN+rVV10 of a halide of Tl or Pb is typically about 10% too narrow.", "With spin–orbit coupling a gap in r²SCAN+rVV10 is usually too narrow, so it needn't be nearer the real one than the gap without."], "caution": "The crystal's structure or ground state is in some doubt; see the notes after the results.", "structure": {"cell": {"a": 7.804, "b": 5.497, "c": 7.15, "beta": 92.52}, "sites": [["Tl", "2e", 0.269, 0.25, 0.2773], ["Hg", "2e", 0.0941, 0.25, 0.7879], ["I", "2e", 0.4327, 0.25, 0.7486], ["Cl", "2e", 0.8567, 0.25, 0.5407], ["Cl", "2e", 0.8761, 0.25, 0.0471]], "relaxed_in": "r²SCAN+rVV10", "starting_structure": "a calculated one from the Alexandria database"}, "values": {"mean_charges_e": {"Tl": 0.71, "Hg": 0.72, "I": -0.26, "Cl": -0.58}, "mean_basin_volumes_Å3": {"Tl": 31.0, "Hg": 21.8, "I": 45.1, "Cl": 27.7}}, "ground_state": {"method": "r²SCAN+rVV10", "program": "our DFT code", "energy_above_hull_meV_per_atom": 40, "magnetic_order": "none"}, "notes_on_the_results": {"notes": ["The remaining notes are on the crystal's structure and ground state.", "The crystal's relaxation moved far from the starting structure.", "The crystal's strongest bonds, judged by their lengths, formed layers before its relaxation, and now form a three-dimensional network."]}, "run_times": {"this_property": ["Our DFT code, r²SCAN+rVV10 single point with Bader charges (10 atoms, 120 k-points): 48 s on 4 vCPUs (Intel Xeon)."]}}